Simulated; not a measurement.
{"material": "amorphous Hf₄₇Zr₃₁Ti₂₂ oxide", "family": "amorphous high-κ oxides", "design": {"base": "Hf", "second": "Ti", "second_percent": 22, "third": "Zr", "third_percent": 31, "fourth": null, "fourth_percent": 0, "nitrogen": 0}, "nominal_atomic_percent": {"Hf": 15.67, "O": 66.67, "Ti": 7.33, "Zr": 10.33}, "method": "The learned potential PET-MAD-S 1.6 cooled 6 melts of about 100 atoms (starting temperature 4000 to 4500 K) at 89 to 99 K/ps, with its pressure corrected to DFT's, to 45% of their starting temperature, and then to 300 K in a few ps. r²SCAN+rVV10 then relaxed each glass's atoms and volume at 0 K. Springs kept the hot anions from pairing. So fast a quench leaves more disorder than a real glass has, and the composition may really crystallise or unmix. VASP then calculated the cells in r²SCAN+rVV10 at one k-point, without spin. A cell counts as relaxed if no force is over 0.15 eV/Å. A learned potential proposes how the ions follow a strain or a field, and directions in which it slides are pinned. That can leave one cell's modulus a fifth too high. The moduli are Voigt's averages, an upper bound. Neighbours are counted within 1.32 times the cation's usual distance to its three nearest anions, and their means are over the cations. The mean bond length averages each kind of bond's median. The formation energy is from the elements' crystals and molecules, whose runs had their own cutoff and k-meshes, with no correction. The electrons' responses are plain r²SCAN's. The spectrum is of independent electrons on a finer mesh, with the empty bands raised by HSE06's shift. Tauc's line is fitted where α is 30,000 to 200,000 per cm, and no gap is given where it ends well below the cells' lowest transitions. The index is at 633 nm, from ε∞ in a finite field, with that spectrum's dispersion.", "check_against_measurements": {"summary": "Against measurements on dense films and bulk glasses of oxides and oxynitrides, this method's mean error, and its root-mean-square error in a change, were: density 1% low and 5% (45 cases); Young's modulus 18% low and 21% (29 cases); index 1% high and 3% (34 cases); dielectric constant κ 3% low and 37% (76 cases); Tauc gap 13% low and 23% (31 cases, and 1 with no value). Over amorphous materials of all sorts, they were 1% high and 2% for 50 bond lengths, and 1% high and 13% for 53 coordination numbers. No formation energy or thermal conductivity was compared.", "properties": {"density": {"bar": "met", "least_change_taken_as_resolved": "12%"}, "Young's modulus": {"bar": "missed, with an error in a change of 21% (23% among films), against a bar of 11% and 64% for predicting no change", "least_change_taken_as_resolved": "26%"}, "refractive index": {"bar": "missed, with an error in a change of 4.1% among films, against a bar of 3.5% and 19% for predicting no change", "least_change_taken_as_resolved": "7%"}, "dielectric constant κ": {"bar": "missed, with an error in a change of 37% (45% among films), against a bar of 15% and 90% for predicting no change", "least_change_taken_as_resolved": "57%"}, "Tauc gap": {"bar": "missed, with an error in a change of 23%, against a bar of 9% and 39% for predicting no change", "least_change_taken_as_resolved": "26%"}, "mean bond length": {"bar": "missed, with an error in a change of 2.7% among films, against a bar of 2% and 22% for predicting no change", "least_change_taken_as_resolved": "4%"}, "mean coordination number": {"bar": "missed, with an error in a change of 13% (15% among films), against a bar of 10% and 69% for predicting no change", "least_change_taken_as_resolved": "17%"}}}, "known_limit": "In the comparison with measurements, five of nine films with much La or Zr had a calculated κ of 1.6 to 1.8 times the measured one, though two of LaLuO₃ had a third too little. So a rise in κ that comes from adding either may not be real.", "density_g_per_cm3": {"mean": 7.112, "standard_error": 0.065, "cells": 6}, "youngs_modulus_gpa": {"mean": 138.619, "standard_error": 2.604, "cells": 6}, "refractive_index": {"mean": 2.194, "standard_error": 0.007, "cells": 4}, "static_dielectric_constant": {"mean": 22.497, "standard_error": 0.665, "cells": 4}, "tauc_gap_ev": {"mean": 4.356, "standard_error": 0.085, "cells": 4}, "mean_coordination": {"mean": 6.355, "standard_error": 0.056, "cells": 6}, "mean_bond_length_angstrom": {"mean": 2.086, "standard_error": 0.005, "cells": 6}, "formation_energy_ev_per_atom": {"mean": -3.618, "standard_error": 0.007, "cells": 6}, "reuss_lower_bound_on_youngs_modulus_gpa": 123.891, "neighbours": {"Hf": {"O": {"number": 6.606, "median_distance_angstrom": 2.112}}, "O": {"Hf": {"number": 1.552, "median_distance_angstrom": 2.112}, "Ti": {"number": 0.595, "median_distance_angstrom": 1.929}, "Zr": {"number": 1.03, "median_distance_angstrom": 2.136}}, "Ti": {"O": {"number": 5.409, "median_distance_angstrom": 1.929}}, "Zr": {"O": {"number": 6.645, "median_distance_angstrom": 2.136}}}, "spectrum": {"note": "Near and below the gap it includes the defect states that so fast a quench leaves.", "photon_energy_ev": [3.4, 3.9, 4.4, 4.9, 5.4, 5.9, 6.4, 6.9, 7.4], "epsilon_2": [0.0, 0.006, 0.052, 0.42, 1.413, 2.327, 3.092, 3.951, 4.865]}, "notes_on_the_results": {"remarks": ["HSE06's highest filled and lowest empty levels at Γ, which may be a defect's, lie 4.45, 3.83, 4.54, 4.16 eV apart in the cells. It puts the six levels on each side of the gap 1.22 eV further apart, on average, than r²SCAN does.", "Tauc's line is fitted to the cells' mean r²SCAN spectrum of independent electrons, raised by that much, where α is 30,000 to 200,000 cm⁻¹. α first reaches 10,000 cm⁻¹ at 4.55 eV and 100,000 cm⁻¹ at 5.25 eV.", "The cells' own indices are 2.178, 2.206, 2.184, 2.206, and those cells' mean density is 7.110 g/cm³."]}, "run_times": ["melt and quench on the learned potential PET-MAD-S 1.6 (with VASP's single points, to correct its pressure), 6 runs (99 to 102 atoms): 7,498 to 9,341 s each on 4 vCPUs (AMD EPYC).", "r²SCAN+rVV10 relaxation in VASP, 6 runs (99 to 102 atoms): 521 to 7,362 s each on 16 vCPUs (AMD EPYC, Intel Xeon).", "r²SCAN response to a field in VASP, 4 runs (99 to 102 atoms): 1,019 to 2,091 s each on 16 vCPUs (AMD EPYC, Intel Xeon).", "r²SCAN+rVV10 force constants in VASP, 4 runs (99 to 102 atoms): 633 to 1,282 s each on 16 vCPUs (AMD EPYC, Intel Xeon).", "r²SCAN+rVV10 elastic constants in VASP, 6 runs (99 to 102 atoms): 1,131 to 3,731 s each on 16 vCPUs (AMD EPYC, Intel Xeon).", "HSE06 levels in VASP, 4 runs (99 to 102 atoms): 181 to 381 s each on 16 vCPUs (AMD EPYC, Intel Xeon).", "r²SCAN optical spectrum in VASP, 4 runs (99 to 102 atoms): 886 to 1,163 s each on 16 vCPUs (AMD EPYC, Intel Xeon)."]}